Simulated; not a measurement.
{"formula": "Ba2CaO2Cl2", "space_group": "I4/mmm", "property": "spin–orbit splittings at the band edges", "method": {"name": "r²SCAN with spin–orbit coupling", "program": "dft", "known_error": "In our tests on 11 semiconductors with no atom heavier than tellurium, r²SCAN's split-off energies were typically 5% under the measured ones (in Carrier and Wei, arXiv:cond-mat/0403409), while its gaps are usually too narrow, and its spin splittings have had only one test against measurement (Sakano et al., arXiv:1205.3005)."}, "notes": ["The bands, and so the gap, were made self-consistent with spin–orbit coupling, with no atom moved.", "The crystal has an inversion, which with time reversal keeps every level twofold, so no band's spins are split.", "Coordinates of k are in the reciprocal axes of the conventional cell.", "The remaining notes are on the crystal's structure and ground state.", "The gap in r²SCAN is typically 20 to 30% too narrow, by our tests."], "values": {"r²SCAN_gap_without_the_coupling_eV": 3.64, "r²SCAN_gap_with_the_coupling_eV": 3.63, "valence_top_at": "Γ", "conduction_bottom_at": "zone-boundary point k = (0, 0, 1)", "valence_spin_splitting_meV": 0, "valence_spin_splitting_coefficient_α_eV_Å": 0, "conduction_spin_splitting_meV": 0, "conduction_spin_splitting_coefficient_α_eV_Å": 0}, "structure": {"cell": {"a": 4.499, "c": 15.643}, "sites": [["Ba", "4e", 0, 0, 0.3905], ["Ca", "2a", 0, 0, 0], ["O", "4c", 0, 0.5, 0], ["Cl", "4e", 0, 0, 0.1815]], "relaxed_in": "r²SCAN", "starting_structure": "a calculated one from the Alexandria database"}, "ground_state": {"method": "r²SCAN", "program": "dft", "energy_above_hull_meV_per_atom": 29, "magnetic_order": "none"}, "notes_on_the_results": {"notes": ["Without the coupling, neither edge is a threefold level that lies clear of the other bands, so no split-off energy is given."]}, "run_times": {"this_property": ["r²SCAN+SOC single point with band energies (7 atoms, 75 k-points, with a search for the band edges over many further k-points): 4 s on 16 vCPUs (AMD EPYC)."]}}